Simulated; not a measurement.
{"formula": "Cs3RbCo2Cl8", "space_group": "P-3m1", "property": "orbital make-up of the electronic states", "method": {"name": "r²SCAN+U+rVV10 (U = 2.3 eV on Co), with Löwdin's projections of the states", "program": "our DFT code", "known_error": "In our tests on eleven compounds of Cr to Ni, VASP's U, which acts on other orbitals than our DFT code's, gave the d states 1 to 9 points more of the valence edge, in one made the lowest empty state another band's, and moved the d states' centre up by up to 0.4 eV and the anion's p down by up to 0.6 in the five where those were compared, while another choice of orbitals often changes a share by 10 to 60% of itself."}, "notes": ["Our DFT code projects the states on free atoms' orbitals, made orthogonal by Löwdin's method, and our own script averages over energy, so counts and shares are approximate.", "A shell's centre is the mean energy of the middle 80% of its filled states, over all its element's atoms, and its marks are the means around their 10% and 90% points. Its count includes its share of the bonds, so a formally empty shell has one too.", "Energies are from the valence-band top, and states are counted down to −12 eV, or −17 for Cs 5p, Rb 4p and Cl 3p. A shell may have gaps between its marks, so its centre is a mean and needn't be a level. Weight in a distant band can pull a mark far out, and the centre too.", "The U lowers the filled states of the shell that it acts on and raises the empty ones, so these figures depend on its size.", "The shares of the highest filled and the lowest empty state are means over any states that are degenerate with them. Those within 0.3 eV can differ, since a flatter band nearby can outweigh that state.", "The rest of the states lies in shells that aren't named, such as most elements' outer s, or in no orbital, as between the atoms. Most metals' empty p shells aren't projected on, so their neighbours' counts and shares take in part of that weight.", "The empty d shell of Cs isn't projected on, so the other atoms' shares take in part of that weight.", "These states are calculated without spin–orbit coupling, which would split Cs 5p and Rb 4p.", "The remaining notes are on the crystal's structure and ground state.", "In our tests on five chlorides and bromides, the gap in r²SCAN with a U was up to 1.5 eV too narrow.", "r²SCAN+U+rVV10 can choose the wrong magnetic order, or give one to a crystal that really has none."], "caution": "The crystal's structure or ground state is in some doubt; see the notes after the results.", "values": {"filled_shells": {"Cs 5p": {"electrons_per_atom": 6.0, "centre_eV": -6.71, "lower_mark_eV": -6.9, "upper_mark_eV": -6.4}, "Rb 4p": {"electrons_per_atom": 6.0, "centre_eV": -9.07, "lower_mark_eV": -9.1, "upper_mark_eV": -8.8}, "Co 3d": {"electrons_per_atom": 7.2, "centre_eV": -2.63, "lower_mark_eV": -4.4, "upper_mark_eV": -0.1}, "Cl 3p": {"electrons_per_atom": 5.7, "centre_eV": -1.6, "lower_mark_eV": -3.2, "upper_mark_eV": -0.5}}, "shares_within_0.3_eV_of_the_valence_band_top_percent": {"Co 3d": 51, "Cl 3p": 47, "the rest": 1}, "shares_within_0.3_eV_of_the_conduction_band_bottom_percent": {"Co 3d": 84, "Cl 3p": 9, "the rest": 7}, "shares_of_the_highest_filled_state_percent": {"Co 3d": 51, "Cl 3p": 48, "the rest": 1}, "shares_of_the_lowest_empty_state_percent": {"Co 3d": 82, "Cl 3p": 9, "the rest": 9}}, "structure": {"cell": {"a": 7.493, "c": 9.747}, "sites": [["Cs", "1a", 0, 0, 0], ["Cs", "2d", "1/3", "2/3", 0.3711], ["Rb", "1b", 0, 0, 0.5], ["Co", "2d", "1/3", "2/3", 0.8071], ["Cl", "2d", "1/3", "2/3", 0.0355], ["Cl", "6i", 0.1742, 0.8258, 0.709]], "relaxed_in": "r²SCAN+U+rVV10 (U = 2.3 eV on Co)", "starting_structure": "a calculated one from the Alexandria database"}, "ground_state": {"method": "r²SCAN+U+rVV10", "program": "our DFT code", "energy_above_hull_meV_per_atom": 59, "magnetic_order": "antiferromagnetic", "kind_of_order_is_decided_in_this_method": false}, "notes_on_the_results": {"notes": ["The highest energy at which Cs 5p holds most of the states is −6.36 eV, and the next band begins 1.95 eV above that. The highest energy at which Rb 4p holds most of the states is −9.01 eV, and the next band begins 2.05 eV above that.", "The remaining notes are on the crystal's structure and ground state.", "The magnetic order is undecided, since the lowest states are too close to rank with confidence.", "The gap depends on the order: in r²SCAN+U+rVV10 and on the same k-points, another state, with a net moment of 6.0 μB per formula unit, has a gap that is 0.09 eV narrower.", "The electrons with a U may settle in several states, and this is the lowest that a search found in this cell."]}, "run_times": {"this_property": ["Our DFT code, r²SCAN+U+rVV10 single point with density of states (14 atoms, 48 k-points, 486-point k-mesh for the density of states, spin-polarised): 2.7 min on 16 vCPUs (Intel Xeon)."]}}